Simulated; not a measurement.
{"formula": "Cu2CdSiTe2S2", "space_group": "Fmm2", "property": "point defect", "of": {"defect": "Tb on Cd's site"}, "method": {"name": "r²SCAN supercell at one k-point, searched from several starting structures in PBEsol, corrected for its size, and set against HSE06's band edges, with the 4f electrons of Tb held in the core, as many as Tb³⁺ has", "program": "VASP 6.6.1, with our DFT code for the band edges and the permittivity, and pydefect 0.10.1 for the correction", "known_error": "This sort of defect wasn't checked systematically, but donors' levels deeper than 0.1 eV were 0.4 eV from measured ones on average, and anion vacancies' 0.6 eV; any level at which the 4f shell of Tb gains or loses an electron is missing, and so is any charge that needs one; formation energies were 0.5 eV off for Schottky and Frenkel pairs, nearly all in halides, and a like calculation of neutral oxygen vacancies was 0.8 eV off."}, "notes": ["Charges from +1 to −1 were calculated, in a supercell of 48 atoms whose images lie 10.7 Å apart. There, at one mean-value k-point, away from Γ, VASP relaxed twelve defect structures with PBEsol, and then, with r²SCAN, the best at each charge that the defect held. A relaxation stops, often at its first step in the second functional, once it is predicted to gain under 4 meV more in the first or 8 meV in the second, and that gain is counted. One that runs out of steps may have up to 50 meV left. The size correction (after Kumagai and Oba) uses a static permittivity of 10.9 to 12.3 by axis.", "The 4f electrons of Tb are held in the core, so any band edge, level or trapping that they would bring is left out.", "Only the nearest neighbours are listed, so longer bonds may be left out.", "The remaining notes are on the crystal's structure and ground state.", "r²SCAN puts Cu's and Ag's filled d levels too high, so such a compound's gap is typically 0.6 to 1.1 eV too narrow, and can close."], "caution": "Some of these results are doubtful; see the notes after them.", "values": {"host_band_gap_eV": 1.17, "stable_charges": [1, 0], "transition_levels": [{"charges": "+1/0", "above_valence_band_eV": 1.15, "below_conduction_band_eV": 0.02, "kind": "shallow donor"}], "formation_energy_with_fermi_level_at_valence_band_top_eV": {"+1": 0.45, "0": 1.6, "-1": 3.18}, "formation_energy_with_fermi_level_in_mid_gap_eV": 1.04, "growth_for_these_energies": {"favours_the_defect": "most", "chemical_potentials_from_elements_at_0_K_eV": {"Tb": -4.72, "Cd": -0.96}, "in_equilibrium_with": ["the phases into which the crystal would decompose, in its place", "solid CdTe from the Materials Project", "solid Cu₄Si from our own calculations", "solid SiS₂ from the Materials Project", "solid Cu₅Si₂S₇ (structure by analogy)", "solid Cu₃SiTe₄ from Alexandria", "solid Tb₃CuSiS₇ from the Materials Project"]}}, "structure": {"cell": {"a": 8.194, "b": 8.265, "c": 11.006}, "sites": [["Cu", "8b", 0.25, 0.25, 0], ["Cd", "4a", 0, 0, 0.2079], ["Si", "4a", 0, 0, 0.7114], ["Te", "8c", 0, 0.231, 0.859], ["S", "8d", 0.2143, 0, 0.5947]], "relaxed_in": "r²SCAN", "starting_structure": "a calculated one from the Open Quantum Materials Database"}, "ground_state": {"method": "r²SCAN", "program": "our DFT code", "energy_above_hull_meV_per_atom": 77, "magnetic_order": "none"}, "notes_on_the_results": {"notes": ["Aligned by the mean electrostatic potential, HSE06's valence-band top lies 0.47 eV below r²SCAN's, and its conduction-band bottom 0.06 eV above r²SCAN's, whose gap is 0.64 eV with the supercell's settings. These values leave out spin–orbit coupling, which narrows the ground state's gap by 0.02 eV. Unless it is said below, a deep level stays put while those edges move, so its depth changes by that edge's shift.", "The level (+1/0) is shallow: no deeper state of its electron was found by a search that began in PBEsol, and a hydrogen-like model with a calculated band mass of 0.21 free-electron masses binds it by roughly 0.021 eV. No negative state was found to be stable in the gap (though the crossing (+1/−1) lies only 0.19 eV inside the conduction band).", "At a charge of +1, it has 2 S at 2.65 Å, 4 Te at 3.09 to 3.43 Å and 4 Cu at 3.22 Å, where Cd had 2 S at 2.65 Å and 2 Te at 2.78 Å, and lies 0.9 Å off the site.", "At a charge of −1 it or the atoms near it can rearrange, but the best such structure that was found misses being stable by 0.41 eV where it comes nearest: it has 2 S at 2.67 Å, 2 Cu at 3.06 to 3.13 Å and 4 Te at 3.07 to 3.35 Å, where Cd had 2 S at 2.65 Å and 2 Te at 2.78 Å, and lies 1.0 Å off the site, and one Cd atom has moved 0.9 Å towards the defect's site.", "These energies put the crystal 77 meV per atom above its competing phases of other formulas, so it is taken as level with them, which narrows the chemical potentials' range or fixes them.", "No growth is in equilibrium with so unstable a crystal. Its own atoms' chemical potentials are on average 0.08 eV higher than those that are used, and one element's may be many times that, which would shift the formation energies, but not the levels."]}, "run_times": {"this_property": ["Our DFT code, r²SCAN single point (8 atoms, 4×4×4 k-mesh): 12 s on 4 vCPUs (AMD EPYC).", "Our DFT code, HSE06 single point with band energies (8 atoms, 75 k-points, bands at 1 k-point): 56 s on 16 vCPUs (AMD EPYC).", "Our DFT code, r²SCAN single point with band energies (8 atoms, 5×5×5 k-mesh, bands at 4 k-points): 17 s on 4 vCPUs (AMD EPYC).", "Our DFT code, r²SCAN DFPT Γ-point phonons, permittivity and Born charges with their ground state (8 atoms, 200 k-points, further k-points of its own for the field's response): 84 s on 16 vCPUs (AMD EPYC).", "pydefect, finite-size charge corrections, 11 runs: 2 s each on 4 vCPUs (AMD EPYC), summing to 22 s.", "Its runs, timed or not, include those on the perfect crystal, and any on an element, but not those behind its hull of competing phases."]}}